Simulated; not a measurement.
{"formula": "Pt2TiSi", "space_group": "Cmcm", "property": "relaxed structure and formation energy", "method": {"name": "r²SCAN", "program": "our DFT code", "known_error": "On alloys and other crystals with few anions or none in our tests, it missed measured formation enthalpies by 0.05 eV per atom and volumes by 1.5% on average. Its competing phases and elements may have used any of our builds. Put on one zero, their energies agreed within 0.13 meV per atom in nine of ten, but about one magnetic run in fifty ended in another state."}, "notes": ["A learned potential took the relaxation's first steps, and DFT finished it. No distortion of lower symmetry was looked for, except any that an order of spins or orbitals brings, so the crystal may be unstable against one.", "The values with spin–orbit coupling rest on a further run, with no atom moved. All the others leave it out. In our tests on six compounds, our DFT code and VASP differed by 0.01 eV per atom on average in the coupling's effect on the formation energy.", "The hull is built from a list of measured and predicted phases of these elements, in the same method. Most of those were relaxed by a learned potential and then loosely by DFT, which in a few left the potential's cell as it was.", "In our tests the cohesive energies of 22 transition metals missed by 0.4 eV per atom on average, and a compound carries its elements' errors in proportion.", "The states at the Fermi level are averaged over about 0.1 eV.", "The formation energy is relative to fcc Pt, ω-Ti (lower in r²SCAN than its usual form) and diamond Si.", "Our list of phases has no other structure of this formula, so none was compared."], "structure": {"cell": {"a": 3.732, "b": 9.418, "c": 6.834}, "sites": [["Pt", "8f", 0, 0.1373, 0.0473], ["Ti", "4c", 0, 0.4455, 0.25], ["Si", "4c", 0, 0.7273, 0.25]], "relaxed_in": "r²SCAN", "before_relaxation": {"source": "a calculated one from the Alexandria database", "space_group": "Cmcm", "cell": {"a": 3.736, "b": 9.493, "c": 6.893}, "sites": [["Pt", "8f", 0, 0.1365, 0.048], ["Ti", "4c", 0, 0.4468, 0.25], ["Si", "4c", 0, 0.729, 0.25]]}}, "values": {"formation_energy_eV_per_atom": -0.944, "energy_above_hull_meV_per_atom": 52, "cohesive_energy_eV_per_atom": 6.12, "band_gap_eV": 0.0, "states_at_fermi_level_per_eV_per_atom": 0.51, "unenhanced_sommerfeld_coefficient_mJ_per_K2_per_mol_of_atoms": 1.2, "density_g_per_cm3": 12.89, "volume_Å3_per_atom": 15.01, "magnetic_order": "none", "formation_energy_with_spin_orbit_eV_per_atom": -0.927, "band_gap_with_spin_orbit_eV": 0.0, "states_at_fermi_level_with_spin_orbit_per_eV_per_atom": 0.5, "dimensions_of_bonding": 3, "is_polar": false, "nearest_neighbours_Å": {"Pt–Si": 2.4, "Ti–Si": 2.65}, "neighbours": {"Pt": "3 Si (1 at 2.40 and 2 at 2.47 Å), 4 Pt (1 at 2.67, 1 at 2.77 and 2 at 2.90 Å) and 5 Ti (2 at 2.87, 2 at 2.94 and 1 at 3.22 Å) [distorted cuboctahedron]", "Ti": "3 Si (1 at 2.65 and 2 at 2.78 Å) and 10 Pt (4 at 2.87, 4 at 2.94 and 2 at 3.22 Å)", "Si": "6 Pt (2 at 2.40 and 4 at 2.47 Å) and 3 Ti (1 at 2.65 and 2 at 2.78 Å)"}, "shortest_distances_of_other_pairs_Å": {"Ti–Ti": 3.57, "Si–Si": 3.73}, "lowest_mixture_of_other_formulas": [{"formula": "TiPtSi", "space_group": "Pnma", "share_of_atoms": 0.562, "formation_energy_eV_per_atom": -1.069, "structure_is_from": "the Materials Project"}, {"formula": "TiPt5Si", "space_group": "P4/mmm", "share_of_atoms": 0.438, "formation_energy_eV_per_atom": -0.901, "structure_is_by_analogy": true}], "energy_above_that_mixture_meV_per_atom": 52}, "notes_on_the_results": {"notes": ["The relaxed crystal is itself among the listed phases, one from Alexandria.", "No lower state came from starting with parallel or opposed spins."]}, "run_times": {"relaxation_and_ground_state": ["The learned potential PET-MAD, first guess at the structure, which DFT may not use (8 atoms): 13 s on 4 vCPUs (AMD EPYC).", "Our DFT code, r²SCAN single point, 7 runs (8 atoms): from 6 s (288 k-points, light settings) to 25 s (288 k-points, spin-polarised, light settings) on 4 vCPUs (AMD EPYC), summing to 1.9 min.", "Our DFT code, r²SCAN single point, 4 runs (16 atoms, 144 k-points, spin-polarised, light settings): 14 to 20 s each on 16 vCPUs (AMD EPYC), summing to 64 s.", "Our DFT code, r²SCAN relaxation (8 atoms, 320 k-points, 6 steps): 8 s on 16 vCPUs (AMD EPYC).", "Our DFT code, r²SCAN single point with band energies (8 atoms, 432 k-points, bands at 295 k-points): 8 s on 16 vCPUs (AMD EPYC).", "Our DFT code, r²SCAN single point with density of states (8 atoms, 162 k-points, 1,296-point k-mesh for the density of states): 14 s on 4 vCPUs (AMD EPYC).", "Our DFT code, r²SCAN+SOC single point with density of states (8 atoms, 162 k-points, 1,296-point k-mesh for the density of states): 21 s on 16 vCPUs (AMD EPYC).", "Together these used 36 vCPU-minutes."]}}